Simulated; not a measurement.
{"formula": "Na2LaCeTi4O12", "space_group": "C2", "property": "refractive index and optical absorption", "method": {"name": "r²SCAN+U by independent particles, moved to HSE06's gap, without excitons, local fields, phonons or spin–orbit coupling", "program": "dft", "known_error": "We have no test on magnets, and in our tests on 54 other crystals with direct gaps over 1.2 eV, it missed the refractive index measured below the gap by 3% on average."}, "notes": ["Spin–orbit coupling, which is left out, splits a partly filled f shell, and may change the gap and this spectrum markedly.", "The onsets share the error of HSE06's gap. We have no test on such magnets, and in our tests on 44 magnetic insulators of 3d metals HSE06 missed the measured gap by 0.7 eV on average.", "The remaining notes are on the crystal's structure and ground state.", "In our tests on UO₂, CeO₂ and CeF₃, the gap in r²SCAN+U was about 1 to 3 eV too narrow (against the measured gaps in Chen and Kaltsoyannis, J. Phys. Chem. C 126, 11426, 2022; Lukens et al., Chemical Science, 2023; and Itoh et al., Journal of Luminescence, 2009).", "r²SCAN+U can choose the wrong magnetic order, or give one to a crystal that really has none."], "caution": "The crystal's structure or ground state is in some doubt; see the notes after the results.", "structure": {"cell": {"a": 9.425, "b": 5.464, "c": 9.463, "beta": 109.56}, "sites": [["Na", "4c", 0.2502, 0, 0.2487], ["La", "2a", 0, 0.5007, 0], ["Ce", "2b", 0, -0.0004, 0.5], ["Ti", "4c", 0.1257, 0.0009, 0.8744], ["Ti", "4c", 0.1267, 0.4992, 0.3764], ["O", "2a", 0, 0.9442, 0], ["O", "2b", 0, 0.4368, 0.5], ["O", "4c", 0, 0.28, 0.7789], ["O", "4c", -0.0002, 0.7803, 0.7191], ["O", "4c", 0.2492, 0.0568, 0.7487], ["O", "4c", 0.2497, 0.7199, 0.5293], ["O", "4c", 0.2494, 0.7234, 0.9725]], "relaxed_in": "r²SCAN+U (U = 1 eV on Ce and 1.4 eV on Ti)", "starting_structure": "a calculated one from the Materials Project"}, "values": {"refractive_index_at_long_wavelengths": 2.24, "electronic_permittivity": 5.0, "refractive_index_at_589_nm": 2.36, "refractive_index_at_589_nm_by_polarisation": {"nearly perpendicular to the bc plane": 2.35, "at 4° from c": 2.36, "along b": 2.36}, "birefringence_at_long_wavelengths": 0.022, "birefringence_at_589_nm": 0.014, "abbe_number": null, "onset_of_direct_absorption_at_1_per_μm_eV": 2.27, "onset_above_band_gap_eV": 0.1, "onset_of_direct_absorption_at_10_per_μm_eV": 4.5, "direct_absorption_at_589_nm_per_μm": 0, "efficiency_of_an_ideal_solar_cell_0.5_μm_thick_by_direct_absorption_percent": 15.3}, "ground_state": {"method": "r²SCAN+U", "program": "dft", "energy_above_hull_meV_per_atom": 14, "magnetic_order": "ferromagnetic", "kind_of_order_is_decided_in_this_method": false}, "notes_on_the_results": {"notes": ["Every transition is moved up by 1.31 eV, which makes the least direct gap 2.16 eV, as in HSE06. That is also its band gap. The calculated cell is nearly 2 copies of a smaller one, whose bands it folds together, so the least direct gap here may be an indirect gap of that smaller cell.", "The transition across r²SCAN+U's least direct gap, at Γ in this cell's folded zone, is weak: its Kane energy 2|p|²/m is 0.09 eV, as a mean over polarisations. That is summed over the 3 transitions within about 0.03 eV of the lowest. The first transition at that point whose mean Kane energy is 1 eV or more lies 2.01 eV higher.", "The polarisations' onsets lie close together: their spread, from where one reaches 1 per μm to where all do, is 0.03 eV.", "Up to 9 eV, the mean ε₂, smoothed by 0.1 eV, has peaks of 0.53 at 2.6 eV and 8.7 at 6.1 eV.", "The mean index rises by 0.0522 from 656 to 486 nm, for an Abbe number of 26.0, which doesn't count, since the crystal absorbs at or near those wavelengths.", "Sunlight (AM1.5G) offers 11.3 mA/cm² above the band gap of 2.16 eV, of which a film 500 nm thick on a mirror, with no reflection at its front, absorbs 9.0. With only the radiative loss of a perfect absorber with that gap, a film's efficiency would be 15.3%. That is as uncertain as the absorption near the edge.", "The shift exceeds the gap that it corrects, so the strength of the absorption near the edge is uncertain. Where that absorption is strong, the index is uncertain too, even at long wavelengths. In a magnet one shift for all transitions is crude, and those within an ion's own shell, which colour many such crystals, are missing. r²SCAN+U misplaces the f levels of La and Ce, so the transitions from or to them are unreliable.", "The remaining notes are on the crystal's structure and ground state.", "The magnetic order is undecided, since the lowest states are too close to rank with confidence."]}, "run_times": {"this_property": ["HSE06 single point with band energies (20 atoms, 32 k-points, bands at 2 k-points, spin-polarised): 4.2 min on 16 vCPUs (Intel Xeon).", "r²SCAN+U single point with independent-particle optics, 2 runs (20 atoms, 196 k-points, spin-polarised): 3.2 min (1 k-point for the optics, 70 empty bands) and 22 min (98 empty bands, k·p interpolation between the k-points) on 16 vCPUs (Intel Xeon).", "Together these used 7.7 vCPU-hours."]}}